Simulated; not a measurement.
{"material": "amorphous Al₀.₇Ti₀.₃O₁.₄₁N₀.₁₆ on 4H-SiC", "family": "amorphous insulators on GaN and silicon carbide", "design": {"channel": "4H-SiC", "host": "Al", "guest": "Ti", "share": 0.3, "nitrogen": 0.1}, "what": "one periodic stack of amorphous Al₀.₇Ti₀.₃O₁.₄₁N₀.₁₆ and 4H-SiC(0001), with two interfaces", "formula": "Al30Ti13C120H24N8O71Si120", "method": "Quenched from the melt with the learned potential PET-MAD, and partly relaxed in r²SCAN with the channel's inner planes held. The barriers use this stack's line-up, HSE06 edges for the channel, and dielectric-dependent PBE0 edges for the vibrating glass. The channel is two mirrored halves, whose backs are capped with hydrogen and face each other across a gap.", "check_against_measurements": {"summary": "Barriers for holes were compared with 18 photoemission values from three groups, mostly of simple oxides on GaN. A change of insulator within one group's values was 0.63 eV off, against 1.03 eV for predicting no change, but among the metal oxides alone it was hardly better than predicting no change. Barriers for electrons failed the same check (1.6 eV off, no better than no change), and oxynitrides, the interface's own dipole and the other properties are unchecked.", "properties": {"barrier for holes": {"bar": "missed, with an error in a change of 0.63 eV, where 0.5 was allowed and predicting no change gives 1.03", "least_change_taken_as_resolved": "0.65 eV"}}, "failed": {"barrier for electrons": "an error in a change of 1.63 eV, against a bar of 0.50 and 1.60 for predicting no change"}}, "known_limit": "Against 12 measured cases on GaN and SiC, ten of this method's conduction edges were within about 0.8 eV, as often high as low. MgO's was about 3 eV too low, and that of an oxide of Al and Ti 1.5 eV too high. So a change in the barrier for electrons between insulators was no better than predicting none.", "caveats": ["By our own rule, a cell is partly crystallised if its cations' strongest Bragg peak is over half a perfect crystal's. Glassy ones have 0.15 to 0.4 of it, and some lie between.", "The hybrid's gaps of these glasses can miss those of real films by about 2 eV either way. Silica's is 9.9 eV against a measured 8.9 (Afanas'ev and Stesmans, 2000), and MgO's barriers on GaN are 2.3 eV for holes and 0.1 for electrons, against a measured 1.2 and 2.8 (Supardan and colleagues, 2019)."], "why_null": "On GaN, this method put the conduction edge about 3 eV too low for MgO, and 1.5 eV too high for an oxide of Al and Ti, so it gives no barrier for electrons for insulators like those.", "against_photoemission": "This very pair wasn't compared. In the check's Al₂O₃ on 4H-SiC, the insulator's conduction edge over the channel's valence edge is 0.82 eV below one group's measured value, and the barrier for holes is 0.71 eV above one group's measured value. Nitrogen moves the valence edge, and this design may miss by another amount.", "quench_ps": 14.1, "partly_crystallised": false, "strongest_bragg_peak_of_the_cations": 0.238, "barriers_ev": {"electrons": null, "holes": 2.123}, "r2scan_gap_at_one_k_point_ev": 1.745, "largest_force_left_ev_angstrom": 0.103, "structure_from_learned_potential": {"lattice_angstrom": [[9.228, 5.328, 0.0], [-9.228, 5.328, 0.0], [0.0, 0.0, 44.749]], "sites_fractional": [["Si", 0.0127, 0.5068, 0.6131], ["Si", 0.1727, 0.8328, 0.613], ["Si", 0.0087, 0.0016, 0.6129], ["Si", 0.1672, 0.3333, 0.6131], ["Si", 0.339, 0.6694, 0.6103], ["Si", 0.3392, 0.1686, 0.6124], ["Si", 0.5029, 0.5078, 0.6129], ["Si", 0.6703, 0.8381, 0.6111], ["Si", 0.5094, 0.0061, 0.6115], ["Si", 0.6725, 0.3398, 0.6146], ["Si", 0.8376, 0.6769, 0.6142], ["Si", 0.8407, 0.1755, 0.6115], ["C", 0.1725, 0.67, 0.5975], ["C", 0.339, 0.0016, 0.5987], ["C", 0.1725, 0.1689, 0.5989], ["C", 0.3346, 0.4999, 0.5981], ["C", 0.5054, 0.8384, 0.5975], ["C", 0.5054, 0.3389, 0.6], ["C", 0.6698, 0.6713, 0.5981], ["C", 0.8402, 0.0052, 0.5992], ["C", 0.6728, 0.1742, 0.5982], ["C", 0.8401, 0.5064, 0.6014], ["C", 0.0069, 0.8358, 0.5984], ["C", 0.0043, 0.3382, 0.5977], ["Si", 0.167, 0.667, 0.5558], ["Si", 0.3339, 0.9999, 0.5563], ["Si", 0.1676, 0.1669, 0.5565], ["Si", 0.3332, 0.4994, 0.5561], ["Si", 0.5008, 0.8343, 0.5556], ["Si", 0.501, 0.3344, 0.5568], ["Si", 0.6671, 0.6673, 0.5561], ["Si", 0.8347, 0.0008, 0.5563], ["Si", 0.6677, 0.1684, 0.5561], ["Si", 0.8344, 0.501, 0.5574], ["Si", 0.0011, 0.8335, 0.5564], ["Si", 0.0006, 0.3343, 0.556], ["C", 0.1667, 0.5, 0.5422], ["C", 0.3333, 0.8333, 0.5422], ["C", 0.1667, 1.0, 0.5422], ["C", 0.3333, 0.3333, 0.5422], ["C", 0.5, 0.6667, 0.5422], ["C", 0.5, 0.1667, 0.5422], ["C", 0.6667, 0.5, 0.5422], ["C", 0.8333, 0.8333, 0.5422], ["C", 0.6667, 1.0, 0.5422], ["C", 0.8333, 0.3333, 0.5422], ["C", 0.0, 0.6667, 0.5422], ["C", 0.0, 0.1667, 0.5422], ["Si", 0.1667, 0.5, 0.4999], ["Si", 0.3333, 0.8333, 0.4999], ["Si", 0.1667, 1.0, 0.4999], ["Si", 0.3333, 0.3333, 0.4999], ["Si", 0.5, 0.6667, 0.4999], ["Si", 0.5, 0.1667, 0.4999], ["Si", 0.6667, 0.5, 0.4999], ["Si", 0.8333, 0.8333, 0.4999], ["Si", 0.6667, 1.0, 0.4999], ["Si", 0.8333, 0.3333, 0.4999], ["Si", 0.0, 0.6667, 0.4999], ["Si", 0.0, 0.1667, 0.4999], ["C", 0.1667, 0.6667, 0.4858], ["C", 0.3333, 0.0, 0.4858], ["C", 0.1667, 0.1667, 0.4858], ["C", 0.3333, 0.5, 0.4858], ["C", 0.5, 0.8333, 0.4858], ["C", 0.5, 0.3333, 0.4858], ["C", 0.6667, 0.6667, 0.4858], ["C", 0.8333, 0.0, 0.4858], ["C", 0.6667, 0.1667, 0.4858], ["C", 0.8333, 0.5, 0.4858], ["C", 0.0, 0.8333, 0.4858], ["C", 0.0, 0.3333, 0.4858], ["Si", 0.1667, 0.6667, 0.4436], ["Si", 0.3333, 0.0, 0.4436], ["Si", 0.1667, 0.1667, 0.4436], ["Si", 0.3333, 0.5, 0.4436], ["Si", 0.5, 0.8333, 0.4436], ["Si", 0.5, 0.3333, 0.4436], ["Si", 0.6667, 0.6667, 0.4436], ["Si", 0.8333, 0.0, 0.4436], ["Si", 0.6667, 0.1667, 0.4436], ["Si", 0.8333, 0.5, 0.4436], ["Si", 0.0, 0.8333, 0.4436], ["Si", 0.0, 0.3333, 0.4436], ["C", 1.0, 0.5, 0.4297], ["C", 0.1667, 0.8333, 0.4297], ["C", 0.0, 0.0, 0.4297], ["C", 0.1667, 0.3333, 0.4297], ["C", 0.3333, 0.6667, 0.4297], ["C", 0.3333, 0.1667, 0.4297], ["C", 0.5, 0.5, 0.4297], ["C", 0.6667, 0.8333, 0.4297], ["C", 0.5, 1.0, 0.4297], ["C", 0.6667, 0.3333, 0.4297], ["C", 0.8333, 0.6667, 0.4297], ["C", 0.8333, 0.1667, 0.4297], ["Si", 1.0, 0.5, 0.3873], ["Si", 0.1667, 0.8333, 0.3873], ["Si", 0.0, 0.0, 0.3873], ["Si", 0.1667, 0.3333, 0.3873], ["Si", 0.3333, 0.6667, 0.3873], ["Si", 0.3333, 0.1667, 0.3873], ["Si", 0.5, 0.5, 0.3873], ["Si", 0.6667, 0.8333, 0.3873], ["Si", 0.5, 1.0, 0.3873], ["Si", 0.6667, 0.3333, 0.3873], ["Si", 0.8333, 0.6667, 0.3873], ["Si", 0.8333, 0.1667, 0.3873], ["C", 0.1667, 0.6667, 0.3732], ["C", 0.3333, 0.0, 0.3732], ["C", 0.1667, 0.1667, 0.3732], ["C", 0.3333, 0.5, 0.3732], ["C", 0.5, 0.8333, 0.3732], ["C", 0.5, 0.3333, 0.3732], ["C", 0.6667, 0.6667, 0.3732], ["C", 0.8333, 0.0, 0.3732], ["C", 0.6667, 0.1667, 0.3732], ["C", 0.8333, 0.5, 0.3732], ["C", 0.0, 0.8333, 0.3732], ["C", 0.0, 0.3333, 0.3732], ["H", 0.1667, 0.6667, 0.3493], ["H", 0.3333, 0.0, 0.3493], ["H", 0.1667, 0.1667, 0.3493], ["H", 0.3333, 0.5, 0.3493], ["H", 0.5, 0.8333, 0.3493], ["H", 0.5, 0.3333, 0.3493], ["H", 0.6667, 0.6667, 0.3493], ["H", 0.8333, 0.0, 0.3493], ["H", 0.6667, 0.1667, 0.3493], ["H", 0.8333, 0.5, 0.3493], ["H", 0.0, 0.8333, 0.3493], ["H", 0.0, 0.3333, 0.3493], ["Si", 0.9996, 0.5045, 0.9994], ["Si", 0.1677, 0.8368, 0.0008], ["Si", 0.0029, 0.0047, 0.0024], ["Si", 0.1658, 0.3354, 0.0007], ["Si", 0.3325, 0.6652, 0.0002], ["Si", 0.3301, 0.1689, 0.0009], ["Si", 0.4995, 0.4954, 0.9968], ["Si", 0.6646, 0.8312, 0.0004], ["Si", 0.4959, 0.9984, 0.9994], ["Si", 0.6601, 0.3329, 0.9995], ["Si", 0.8376, 0.6718, 0.9995], ["Si", 0.8286, 0.1672, 0.9967], ["C", 0.1671, 0.6692, 0.0142], ["C", 0.3329, 0.0019, 0.014], ["C", 0.1666, 0.1697, 0.0159], ["C", 0.3357, 0.5011, 0.0134], ["C", 0.4987, 0.8335, 0.0136], ["C", 0.4973, 0.3331, 0.0144], ["C", 0.6657, 0.6646, 0.0128], ["C", 0.8318, 0.0022, 0.0128], ["C", 0.6643, 0.1663, 0.0129], ["C", 0.8305, 0.5001, 0.0128], ["C", 0.0021, 0.8365, 0.0152], ["C", 0.9955, 0.3339, 0.0126], ["Si", 0.1667, 0.6669, 0.0563], ["Si", 0.3334, 0.0005, 0.0564], ["Si", 0.167, 0.1674, 0.0571], ["Si", 0.3344, 0.5002, 0.0558], ["Si", 0.4996, 0.8333, 0.0561], ["Si", 0.4996, 0.3337, 0.0562], ["Si", 0.666, 0.6656, 0.0556], ["Si", 0.8329, 0.001, 0.0559], ["Si", 0.6666, 0.1667, 0.0556], ["Si", 0.8326, 0.4998, 0.0557], ["Si", 0.0004, 0.8337, 0.0568], ["Si", 0.9984, 0.333, 0.0555], ["C", 0.1667, 0.5, 0.0702], ["C", 0.3333, 0.8333, 0.0702], ["C", 0.1667, 1.0, 0.0702], ["C", 0.3333, 0.3333, 0.0702], ["C", 0.5, 0.6667, 0.0702], ["C", 0.5, 0.1667, 0.0702], ["C", 0.6667, 0.5, 0.0702], ["C", 0.8333, 0.8333, 0.0702], ["C", 0.6667, 1.0, 0.0702], ["C", 0.8333, 0.3333, 0.0702], ["C", 0.0, 0.6667, 0.0702], ["C", 0.0, 0.1667, 0.0702], ["Si", 0.1667, 0.5, 0.1125], ["Si", 0.3333, 0.8333, 0.1125], ["Si", 0.1667, 1.0, 0.1125], ["Si", 0.3333, 0.3333, 0.1125], ["Si", 0.5, 0.6667, 0.1125], ["Si", 0.5, 0.1667, 0.1125], ["Si", 0.6667, 0.5, 0.1125], ["Si", 0.8333, 0.8333, 0.1125], ["Si", 0.6667, 1.0, 0.1125], ["Si", 0.8333, 0.3333, 0.1125], ["Si", 0.0, 0.6667, 0.1125], ["Si", 0.0, 0.1667, 0.1125], ["C", 0.1667, 0.6667, 0.1266], ["C", 0.3333, 0.0, 0.1266], ["C", 0.1667, 0.1667, 0.1266], ["C", 0.3333, 0.5, 0.1266], ["C", 0.5, 0.8333, 0.1266], ["C", 0.5, 0.3333, 0.1266], ["C", 0.6667, 0.6667, 0.1266], ["C", 0.8333, 0.0, 0.1266], ["C", 0.6667, 0.1667, 0.1266], ["C", 0.8333, 0.5, 0.1266], ["C", 0.0, 0.8333, 0.1266], ["C", 0.0, 0.3333, 0.1266], ["Si", 0.1667, 0.6667, 0.1688], ["Si", 0.3333, 0.0, 0.1688], ["Si", 0.1667, 0.1667, 0.1688], ["Si", 0.3333, 0.5, 0.1688], ["Si", 0.5, 0.8333, 0.1688], ["Si", 0.5, 0.3333, 0.1688], ["Si", 0.6667, 0.6667, 0.1688], ["Si", 0.8333, 0.0, 0.1688], ["Si", 0.6667, 0.1667, 0.1688], ["Si", 0.8333, 0.5, 0.1688], ["Si", 0.0, 0.8333, 0.1688], ["Si", 0.0, 0.3333, 0.1688], ["C", 1.0, 0.5, 0.1827], ["C", 0.1667, 0.8333, 0.1827], ["C", 0.0, 0.0, 0.1827], ["C", 0.1667, 0.3333, 0.1827], ["C", 0.3333, 0.6667, 0.1827], ["C", 0.3333, 0.1667, 0.1827], ["C", 0.5, 0.5, 0.1827], ["C", 0.6667, 0.8333, 0.1827], ["C", 0.5, 1.0, 0.1827], ["C", 0.6667, 0.3333, 0.1827], ["C", 0.8333, 0.6667, 0.1827], ["C", 0.8333, 0.1667, 0.1827], ["Si", 1.0, 0.5, 0.2251], ["Si", 0.1667, 0.8333, 0.2251], ["Si", 0.0, 0.0, 0.2251], ["Si", 0.1667, 0.3333, 0.2251], ["Si", 0.3333, 0.6667, 0.2251], ["Si", 0.3333, 0.1667, 0.2251], ["Si", 0.5, 0.5, 0.2251], ["Si", 0.6667, 0.8333, 0.2251], ["Si", 0.5, 1.0, 0.2251], ["Si", 0.6667, 0.3333, 0.2251], ["Si", 0.8333, 0.6667, 0.2251], ["Si", 0.8333, 0.1667, 0.2251], ["C", 0.1667, 0.6667, 0.2392], ["C", 0.3333, 0.0, 0.2392], ["C", 0.1667, 0.1667, 0.2392], ["C", 0.3333, 0.5, 0.2392], ["C", 0.5, 0.8333, 0.2392], ["C", 0.5, 0.3333, 0.2392], ["C", 0.6667, 0.6667, 0.2392], ["C", 0.8333, 0.0, 0.2392], ["C", 0.6667, 0.1667, 0.2392], ["C", 0.8333, 0.5, 0.2392], ["C", 0.0, 0.8333, 0.2392], ["C", 0.0, 0.3333, 0.2392], ["H", 0.1667, 0.6667, 0.2631], ["H", 0.3333, 0.0, 0.2631], ["H", 0.1667, 0.1667, 0.2631], ["H", 0.3333, 0.5, 0.2631], ["H", 0.5, 0.8333, 0.2631], ["H", 0.5, 0.3333, 0.2631], ["H", 0.6667, 0.6667, 0.2631], ["H", 0.8333, 0.0, 0.2631], ["H", 0.6667, 0.1667, 0.2631], ["H", 0.8333, 0.5, 0.2631], ["H", 0.0, 0.8333, 0.2631], ["H", 0.0, 0.3333, 0.2631], ["O", 0.4874, 0.0009, 0.9624], ["O", 0.6612, 0.3286, 0.6519], ["O", 0.6024, 0.9781, 0.7021], ["Al", 0.3112, 0.969, 0.7651], ["Al", 0.4806, 0.3229, 0.9363], ["Al", 0.4755, 0.468, 0.8017], ["O", 0.4473, 0.8735, 0.8653], ["N", 0.601, 0.4961, 0.7696], ["Al", 0.6337, 0.5843, 0.8754], ["O", 0.3469, 0.6774, 0.6465], ["O", 0.78, 0.5461, 0.707], ["O", 0.6231, 0.441, 0.9003], ["Al", 0.4771, 0.2993, 0.8448], ["Al", 0.1913, 0.4254, 0.7718], ["N", 0.7289, 0.3309, 0.7811], ["O", 0.3239, 0.6594, 0.9634], ["O", 0.5386, 0.0268, 0.6486], ["Al", 0.0639, 0.4261, 0.8752], ["Ti", 0.9026, 0.1259, 0.8437], ["O", 0.3174, 0.1713, 0.964], ["O", 0.3093, 0.4793, 0.8037], ["O", 0.8232, 0.6831, 0.8663], ["O", 0.3131, 0.2868, 0.9159], ["N", 0.1157, 0.808, 0.8575], ["Al", 0.216, 0.6887, 0.6711], ["O", 0.5937, 0.2202, 0.7025], ["O", 0.9111, 0.2353, 0.8763], ["Al", 0.1616, 0.1863, 0.9445], ["Al", 0.3875, 0.7309, 0.7368], ["Al", 0.8138, 0.5368, 0.7753], ["O", 0.5028, 0.5342, 0.649], ["O", 0.0145, 0.9887, 0.6494], ["O", 0.3352, 0.0, 0.693], ["Ti", 0.1746, 0.6217, 0.9386], ["O", 0.1614, 0.3239, 0.9652], ["O", 0.8009, 0.1594, 0.9593], ["Al", 0.4827, 0.1362, 0.6705], ["Al", 0.7453, 0.3813, 0.6895], ["Al", 0.9441, 0.6382, 0.8489], ["N", 0.8817, 0.2408, 0.8151], ["O", 0.6346, 0.3158, 0.9628], ["O", 0.0227, 0.0136, 0.9656], ["Al", 0.737, 0.3699, 0.8869], ["Ti", 0.2636, 0.339, 0.7137], ["Al", 0.3135, 0.4955, 0.8442], ["O", 0.221, 0.591, 0.857], ["O", 0.2588, 0.3262, 0.753], ["O", 0.3464, 0.153, 0.6491], ["O", 0.8689, 0.7004, 0.9641], ["O", 0.7112, 0.9847, 0.9082], ["N", 0.6899, 0.751, 0.7003], ["O", 0.2604, 0.7927, 0.9131], ["O", 0.8464, 0.0147, 0.6901], ["Ti", 0.9604, 0.6856, 0.7204], ["Ti", 0.1796, 0.0024, 0.68], ["O", 0.8989, 0.9991, 0.7504], ["O", 0.6539, 0.3154, 0.8498], ["Al", 0.0482, 0.4779, 0.7283], ["O", 0.1366, 0.3997, 0.7028], ["O", 0.755, 0.2598, 0.9136], ["O", 0.9611, 0.5618, 0.7508], ["O", 0.205, 0.162, 0.6995], ["Ti", 0.6972, 0.8204, 0.9256], ["Ti", 0.0019, 0.8755, 0.8848], ["O", 0.1416, 0.3199, 0.6486], ["Al", 0.8681, 0.1734, 0.9163], ["Ti", 0.741, 0.9464, 0.7256], ["Ti", 0.6171, 0.6181, 0.7342], ["Al", 0.8569, 0.8505, 0.6735], ["O", 0.8414, 0.1857, 0.6491], ["O", 0.5927, 0.7185, 0.8909], ["O", 0.7111, 0.0912, 0.7498], ["O", 0.4508, 0.1419, 0.7527], ["O", 0.0433, 0.9727, 0.8056], ["O", 0.8797, 0.5546, 0.8142], ["Al", 0.266, 0.771, 0.8723], ["Ti", 0.1924, 0.9872, 0.8315], ["O", 0.8966, 0.3642, 0.6983], ["Ti", 0.9859, 0.9112, 0.7678], ["O", 0.2331, 0.5806, 0.7508], ["O", 0.1811, 0.8198, 0.6497], ["O", 0.0197, 0.0273, 0.8626], ["O", 0.8297, 0.7015, 0.6494], ["Al", 0.0073, 0.8586, 0.9465], ["O", 0.169, 0.8489, 0.963], ["O", 0.5608, 0.7475, 0.7481], ["O", 0.37, 0.7012, 0.6976], ["O", 0.6578, 0.8251, 0.9639], ["O", 0.1359, 0.905, 0.7504], ["O", 0.172, 0.3368, 0.8613], ["O", 0.1235, 0.4858, 0.9116], ["O", 0.5035, 0.4736, 0.9608], ["Al", 0.5499, 0.0717, 0.7299], ["O", 0.299, 0.9652, 0.8041], ["O", 0.0467, 0.5117, 0.6497], ["O", 0.4437, 0.2853, 0.8057], ["O", 0.03, 0.1643, 0.9168], ["O", 0.6659, 0.8521, 0.6485], ["Al", 0.3107, 0.9744, 0.9321], ["O", 0.0149, 0.5286, 0.9631], ["Ti", 0.1931, 0.1912, 0.8841], ["Al", 0.8317, 0.2336, 0.774], ["Al", 0.7904, 0.3526, 0.8208], ["O", 0.8505, 0.7174, 0.7575], ["O", 0.4056, 0.8958, 0.7467], ["Al", 0.0111, 0.3424, 0.6703], ["Ti", 0.5078, 0.6629, 0.6774], ["O", 0.0082, 0.3419, 0.7591], ["O", 0.4693, 0.1458, 0.9215], ["O", 0.7357, 0.9611, 0.8457], ["O", 0.4574, 0.5031, 0.7087], ["O", 0.0017, 0.8547, 0.6972], ["O", 0.0985, 0.6485, 0.7032], ["Al", 0.5479, 0.2965, 0.7739], ["Al", 0.701, 0.0211, 0.6682], ["N", 0.3059, 0.1506, 0.8578], ["Al", 0.6076, 0.8878, 0.8737], ["Al", 0.6261, 0.165, 0.943], ["O", 0.8642, 0.8269, 0.9178], ["N", 0.495, 0.4945, 0.845], ["O", 0.9209, 0.4819, 0.8697], ["N", 0.1422, 0.9696, 0.9141]]}, "structure_after_r2scan": {"lattice_angstrom": [[9.228, 5.328, 0.0], [-9.228, 5.328, 0.0], [0.0, 0.0, 44.749]], "sites_fractional": [["Si", 0.0091, 0.5028, 0.6131], ["Si", 0.1687, 0.829, 0.6129], ["Si", 0.0051, 0.9977, 0.6132], ["Si", 0.1645, 0.3302, 0.6133], ["Si", 0.3363, 0.6669, 0.6104], ["Si", 0.3355, 0.1646, 0.6126], ["Si", 0.4999, 0.5043, 0.6127], ["Si", 0.6674, 0.834, 0.611], ["Si", 0.5062, 0.0023, 0.6112], ["Si", 0.6687, 0.3354, 0.6147], ["Si", 0.8341, 0.6725, 0.6141], ["Si", 0.8372, 0.1709, 0.6114], ["C", 0.1695, 0.6668, 0.5976], ["C", 0.336, 0.9984, 0.5988], ["C", 0.1696, 0.1659, 0.5993], ["C", 0.3319, 0.4974, 0.5982], ["C", 0.5029, 0.8353, 0.5974], ["C", 0.5022, 0.3354, 0.6002], ["C", 0.6672, 0.6678, 0.598], ["C", 0.8374, 0.0017, 0.5992], ["C", 0.6702, 0.1708, 0.5982], ["C", 0.8371, 0.5027, 0.6016], ["C", 0.0037, 0.8325, 0.5985], ["C", 0.0015, 0.3347, 0.5979], ["Si", 0.1665, 0.6665, 0.5558], ["Si", 0.3333, 0.9992, 0.5563], ["Si", 0.1672, 0.1664, 0.5566], ["Si", 0.3326, 0.4988, 0.5562], ["Si", 0.5004, 0.8337, 0.5556], ["Si", 0.5004, 0.3338, 0.5569], ["Si", 0.6666, 0.6668, 0.5562], ["Si", 0.8343, 0.0002, 0.5564], ["Si", 0.6674, 0.168, 0.5561], ["Si", 0.8339, 0.5003, 0.5574], ["Si", 0.0007, 0.833, 0.5565], ["Si", 0.0001, 0.3338, 0.556], ["C", 0.1667, 0.5, 0.5422], ["C", 0.3333, 0.8333, 0.5422], ["C", 0.1667, 1.0, 0.5422], ["C", 0.3333, 0.3333, 0.5422], ["C", 0.5, 0.6667, 0.5422], ["C", 0.5, 0.1667, 0.5422], ["C", 0.6667, 0.5, 0.5422], ["C", 0.8333, 0.8333, 0.5422], ["C", 0.6667, 1.0, 0.5422], ["C", 0.8333, 0.3333, 0.5422], ["C", 0.0, 0.6667, 0.5422], ["C", 0.0, 0.1667, 0.5422], ["Si", 0.1667, 0.5, 0.4999], ["Si", 0.3333, 0.8333, 0.4999], ["Si", 0.1667, 1.0, 0.4999], ["Si", 0.3333, 0.3333, 0.4999], ["Si", 0.5, 0.6667, 0.4999], ["Si", 0.5, 0.1667, 0.4999], ["Si", 0.6667, 0.5, 0.4999], ["Si", 0.8333, 0.8333, 0.4999], ["Si", 0.6667, 1.0, 0.4999], ["Si", 0.8333, 0.3333, 0.4999], ["Si", 0.0, 0.6667, 0.4999], ["Si", 0.0, 0.1667, 0.4999], ["C", 0.1667, 0.6667, 0.4858], ["C", 0.3333, 0.0, 0.4858], ["C", 0.1667, 0.1667, 0.4858], ["C", 0.3333, 0.5, 0.4858], ["C", 0.5, 0.8333, 0.4858], ["C", 0.5, 0.3333, 0.4858], ["C", 0.6667, 0.6667, 0.4858], ["C", 0.8333, 0.0, 0.4858], ["C", 0.6667, 0.1667, 0.4858], ["C", 0.8333, 0.5, 0.4858], ["C", 0.0, 0.8333, 0.4858], ["C", 0.0, 0.3333, 0.4858], ["Si", 0.1667, 0.6667, 0.4436], ["Si", 0.3333, 0.0, 0.4436], ["Si", 0.1667, 0.1667, 0.4436], ["Si", 0.3333, 0.5, 0.4436], ["Si", 0.5, 0.8333, 0.4436], ["Si", 0.5, 0.3333, 0.4436], ["Si", 0.6667, 0.6667, 0.4436], ["Si", 0.8333, 0.0, 0.4436], ["Si", 0.6667, 0.1667, 0.4436], ["Si", 0.8333, 0.5, 0.4436], ["Si", 0.0, 0.8333, 0.4436], ["Si", 0.0, 0.3333, 0.4436], ["C", 1.0, 0.5, 0.4297], ["C", 0.1667, 0.8333, 0.4297], ["C", 0.0, 0.0, 0.4297], ["C", 0.1667, 0.3333, 0.4297], ["C", 0.3333, 0.6667, 0.4297], ["C", 0.3333, 0.1667, 0.4297], ["C", 0.5, 0.5, 0.4297], ["C", 0.6667, 0.8333, 0.4297], ["C", 0.5, 1.0, 0.4297], ["C", 0.6667, 0.3333, 0.4297], ["C", 0.8333, 0.6667, 0.4297], ["C", 0.8333, 0.1667, 0.4297], ["Si", 1.0, 0.5, 0.3873], ["Si", 0.1667, 0.8333, 0.3873], ["Si", 0.0, 0.0, 0.3873], ["Si", 0.1667, 0.3333, 0.3873], ["Si", 0.3333, 0.6667, 0.3873], ["Si", 0.3333, 0.1667, 0.3873], ["Si", 0.5, 0.5, 0.3873], ["Si", 0.6667, 0.8333, 0.3873], ["Si", 0.5, 1.0, 0.3873], ["Si", 0.6667, 0.3333, 0.3873], ["Si", 0.8333, 0.6667, 0.3873], ["Si", 0.8333, 0.1667, 0.3873], ["C", 0.1667, 0.6667, 0.3732], ["C", 0.3333, 0.0, 0.3732], ["C", 0.1667, 0.1667, 0.3732], ["C", 0.3333, 0.5, 0.3732], ["C", 0.5, 0.8333, 0.3732], ["C", 0.5, 0.3333, 0.3732], ["C", 0.6667, 0.6667, 0.3732], ["C", 0.8333, 0.0, 0.3732], ["C", 0.6667, 0.1667, 0.3732], ["C", 0.8333, 0.5, 0.3732], ["C", 0.0, 0.8333, 0.3732], ["C", 0.0, 0.3333, 0.3732], ["H", 0.1667, 0.6667, 0.3493], ["H", 0.3333, 0.0, 0.3493], ["H", 0.1667, 0.1667, 0.3493], ["H", 0.3333, 0.5, 0.3493], ["H", 0.5, 0.8333, 0.3493], ["H", 0.5, 0.3333, 0.3493], ["H", 0.6667, 0.6667, 0.3493], ["H", 0.8333, 0.0, 0.3493], ["H", 0.6667, 0.1667, 0.3493], ["H", 0.8333, 0.5, 0.3493], ["H", 0.0, 0.8333, 0.3493], ["H", 0.0, 0.3333, 0.3493], ["Si", 0.9977, 0.502, 0.9995], ["Si", 0.1665, 0.8363, 0.0006], ["Si", 0.0006, 0.0022, 0.0024], ["Si", 0.163, 0.3337, 0.0007], ["Si", 0.3309, 0.6625, 1.0], ["Si", 0.3279, 0.1681, 0.0012], ["Si", 0.4981, 0.4934, 0.9967], ["Si", 0.663, 0.8288, 0.0011], ["Si", 0.4948, 0.9946, 0.0], ["Si", 0.6568, 0.3283, 0.9992], ["Si", 0.8352, 0.6693, 0.9997], ["Si", 0.8261, 0.1637, 0.9968], ["C", 0.1657, 0.668, 0.0137], ["C", 0.3318, 0.001, 0.0139], ["C", 0.1637, 0.1679, 0.0158], ["C", 0.3338, 0.4986, 0.0133], ["C", 0.4968, 0.8301, 0.014], ["C", 0.4962, 0.3316, 0.0144], ["C", 0.664, 0.6623, 0.013], ["C", 0.8304, 0.9999, 0.013], ["C", 0.6629, 0.1641, 0.013], ["C", 0.828, 0.4972, 0.0124], ["C", 0.0004, 0.8346, 0.0151], ["C", 0.9935, 0.3319, 0.0127], ["Si", 0.1666, 0.667, 0.0561], ["Si", 0.3331, 0.0003, 0.0563], ["Si", 0.1665, 0.1671, 0.057], ["Si", 0.3342, 0.4998, 0.0557], ["Si", 0.4991, 0.8324, 0.0562], ["Si", 0.4993, 0.3334, 0.0562], ["Si", 0.6655, 0.6649, 0.0556], ["Si", 0.8328, 0.0006, 0.0559], ["Si", 0.6664, 0.1664, 0.0556], ["Si", 0.832, 0.499, 0.0555], ["Si", 0.0003, 0.8335, 0.0567], ["Si", 0.9979, 0.3326, 0.0556], ["C", 0.1667, 0.5, 0.0702], ["C", 0.3333, 0.8333, 0.0702], ["C", 0.1667, 1.0, 0.0702], ["C", 0.3333, 0.3333, 0.0702], ["C", 0.5, 0.6667, 0.0702], ["C", 0.5, 0.1667, 0.0702], ["C", 0.6667, 0.5, 0.0702], ["C", 0.8333, 0.8333, 0.0702], ["C", 0.6667, 1.0, 0.0702], ["C", 0.8333, 0.3333, 0.0702], ["C", 0.0, 0.6667, 0.0702], ["C", 0.0, 0.1667, 0.0702], ["Si", 0.1667, 0.5, 0.1125], ["Si", 0.3333, 0.8333, 0.1125], ["Si", 0.1667, 1.0, 0.1125], ["Si", 0.3333, 0.3333, 0.1125], ["Si", 0.5, 0.6667, 0.1125], ["Si", 0.5, 0.1667, 0.1125], ["Si", 0.6667, 0.5, 0.1125], ["Si", 0.8333, 0.8333, 0.1125], ["Si", 0.6667, 1.0, 0.1125], ["Si", 0.8333, 0.3333, 0.1125], ["Si", 0.0, 0.6667, 0.1125], ["Si", 0.0, 0.1667, 0.1125], ["C", 0.1667, 0.6667, 0.1266], ["C", 0.3333, 0.0, 0.1266], ["C", 0.1667, 0.1667, 0.1266], ["C", 0.3333, 0.5, 0.1266], ["C", 0.5, 0.8333, 0.1266], ["C", 0.5, 0.3333, 0.1266], ["C", 0.6667, 0.6667, 0.1266], ["C", 0.8333, 0.0, 0.1266], ["C", 0.6667, 0.1667, 0.1266], ["C", 0.8333, 0.5, 0.1266], ["C", 0.0, 0.8333, 0.1266], ["C", 0.0, 0.3333, 0.1266], ["Si", 0.1667, 0.6667, 0.1688], ["Si", 0.3333, 0.0, 0.1688], ["Si", 0.1667, 0.1667, 0.1688], ["Si", 0.3333, 0.5, 0.1688], ["Si", 0.5, 0.8333, 0.1688], ["Si", 0.5, 0.3333, 0.1688], ["Si", 0.6667, 0.6667, 0.1688], ["Si", 0.8333, 0.0, 0.1688], ["Si", 0.6667, 0.1667, 0.1688], ["Si", 0.8333, 0.5, 0.1688], ["Si", 0.0, 0.8333, 0.1688], ["Si", 0.0, 0.3333, 0.1688], ["C", 1.0, 0.5, 0.1827], ["C", 0.1667, 0.8333, 0.1827], ["C", 0.0, 0.0, 0.1827], ["C", 0.1667, 0.3333, 0.1827], ["C", 0.3333, 0.6667, 0.1827], ["C", 0.3333, 0.1667, 0.1827], ["C", 0.5, 0.5, 0.1827], ["C", 0.6667, 0.8333, 0.1827], ["C", 0.5, 1.0, 0.1827], ["C", 0.6667, 0.3333, 0.1827], ["C", 0.8333, 0.6667, 0.1827], ["C", 0.8333, 0.1667, 0.1827], ["Si", 1.0, 0.5, 0.2251], ["Si", 0.1667, 0.8333, 0.2251], ["Si", 0.0, 0.0, 0.2251], ["Si", 0.1667, 0.3333, 0.2251], ["Si", 0.3333, 0.6667, 0.2251], ["Si", 0.3333, 0.1667, 0.2251], ["Si", 0.5, 0.5, 0.2251], ["Si", 0.6667, 0.8333, 0.2251], ["Si", 0.5, 1.0, 0.2251], ["Si", 0.6667, 0.3333, 0.2251], ["Si", 0.8333, 0.6667, 0.2251], ["Si", 0.8333, 0.1667, 0.2251], ["C", 0.1667, 0.6667, 0.2392], ["C", 0.3333, 0.0, 0.2392], ["C", 0.1667, 0.1667, 0.2392], ["C", 0.3333, 0.5, 0.2392], ["C", 0.5, 0.8333, 0.2392], ["C", 0.5, 0.3333, 0.2392], ["C", 0.6667, 0.6667, 0.2392], ["C", 0.8333, 0.0, 0.2392], ["C", 0.6667, 0.1667, 0.2392], ["C", 0.8333, 0.5, 0.2392], ["C", 0.0, 0.8333, 0.2392], ["C", 0.0, 0.3333, 0.2392], ["H", 0.1667, 0.6667, 0.2631], ["H", 0.3333, 0.0, 0.2631], ["H", 0.1667, 0.1667, 0.2631], ["H", 0.3333, 0.5, 0.2631], ["H", 0.5, 0.8333, 0.2631], ["H", 0.5, 0.3333, 0.2631], ["H", 0.6667, 0.6667, 0.2631], ["H", 0.8333, 0.0, 0.2631], ["H", 0.6667, 0.1667, 0.2631], ["H", 0.8333, 0.5, 0.2631], ["H", 0.0, 0.8333, 0.2631], ["H", 0.0, 0.3333, 0.2631], ["O", 0.488, 0.9877, 0.9634], ["O", 0.6536, 0.3197, 0.652], ["O", 0.589, 0.9597, 0.7012], ["Al", 0.293, 0.9437, 0.7644], ["Al", 0.4671, 0.3078, 0.9375], ["Al", 0.4579, 0.4433, 0.8013], ["O", 0.4289, 0.8459, 0.8665], ["N", 0.5835, 0.4736, 0.7689], ["Al", 0.6132, 0.5562, 0.8756], ["O", 0.3421, 0.6753, 0.6467], ["O", 0.7642, 0.5307, 0.7075], ["O", 0.606, 0.4155, 0.9004], ["Al", 0.4573, 0.2718, 0.844], ["Al", 0.1722, 0.3995, 0.7713], ["N", 0.7118, 0.3075, 0.7803], ["O", 0.3228, 0.6531, 0.9632], ["O", 0.5335, 0.0197, 0.6484], ["Al", 0.0449, 0.3952, 0.8749], ["Ti", 0.8803, 0.0988, 0.8437], ["O", 0.3127, 0.1782, 0.9645], ["O", 0.2884, 0.4485, 0.8035], ["O", 0.804, 0.6549, 0.8667], ["O", 0.2994, 0.2691, 0.9152], ["N", 0.0969, 0.7797, 0.8569], ["Al", 0.2047, 0.6765, 0.6709], ["O", 0.5835, 0.2053, 0.7026], ["O", 0.8909, 0.2052, 0.8765], ["Al", 0.1537, 0.1864, 0.9449], ["Al", 0.3707, 0.7062, 0.737], ["Al", 0.7972, 0.5128, 0.775], ["O", 0.4975, 0.528, 0.6489], ["O", 0.0081, 0.9807, 0.6497], ["O", 0.3279, 0.9872, 0.6929], ["Ti", 0.1672, 0.5922, 0.9382], ["O", 0.1561, 0.3261, 0.9649], ["O", 0.7967, 0.1514, 0.9595], ["Al", 0.4749, 0.1263, 0.6702], ["Al", 0.7335, 0.3682, 0.6897], ["Al", 0.9242, 0.6085, 0.8489], ["N", 0.8569, 0.211, 0.8153], ["O", 0.6235, 0.302, 0.9625], ["O", 0.0204, 0.0108, 0.9653], ["Al", 0.7165, 0.3416, 0.8864], ["Ti", 0.2501, 0.3222, 0.7128], ["Al", 0.2921, 0.4633, 0.8439], ["O", 0.2016, 0.5611, 0.8567], ["O", 0.2419, 0.3037, 0.7519], ["O", 0.34, 0.1445, 0.6493], ["O", 0.8641, 0.6964, 0.9642], ["O", 0.6946, 0.9555, 0.9089], ["N", 0.6776, 0.7381, 0.7002], ["O", 0.2385, 0.7631, 0.9128], ["O", 0.8364, 0.0025, 0.6907], ["Ti", 0.9484, 0.6709, 0.7204], ["Ti", 0.1694, 0.9857, 0.6794], ["O", 0.8823, 0.976, 0.7508], ["O", 0.6333, 0.2869, 0.8494], ["Al", 0.032, 0.4585, 0.7286], ["O", 0.1215, 0.3819, 0.7031], ["O", 0.7329, 0.2296, 0.9127], ["O", 0.9455, 0.5424, 0.7505], ["O", 0.1943, 0.1448, 0.6992], ["Ti", 0.6794, 0.7906, 0.9267], ["Ti", 0.982, 0.8484, 0.8838], ["O", 0.1381, 0.3163, 0.6489], ["Al", 0.8498, 0.1465, 0.9172], ["Ti", 0.7259, 0.9272, 0.7251], ["Ti", 0.6017, 0.5962, 0.7339], ["Al", 0.8467, 0.8394, 0.6733], ["O", 0.8365, 0.1777, 0.6492], ["O", 0.5733, 0.6896, 0.8915], ["O", 0.6898, 0.0662, 0.7495], ["O", 0.4311, 0.117, 0.7522], ["O", 0.0253, 0.9469, 0.8057], ["O", 0.859, 0.528, 0.8142], ["Al", 0.2464, 0.7404, 0.8718], ["Ti", 0.1744, 0.9583, 0.8309], ["O", 0.8855, 0.3524, 0.6981], ["Ti", 0.9671, 0.8864, 0.7679], ["O", 0.2152, 0.5573, 0.7512], ["O", 0.1724, 0.813, 0.6499], ["O", 0.0008, 0.0003, 0.8626], ["O", 0.8241, 0.6934, 0.6494], ["Al", 0.9991, 0.8534, 0.9463], ["O", 0.1659, 0.8528, 0.9628], ["O", 0.5418, 0.7217, 0.7483], ["O", 0.3541, 0.6805, 0.6978], ["O", 0.6575, 0.8198, 0.9644], ["O", 0.1163, 0.8771, 0.7502], ["O", 0.1509, 0.3052, 0.8609], ["O", 0.1074, 0.4549, 0.9111], ["O", 0.5026, 0.4718, 0.9604], ["Al", 0.5302, 0.0483, 0.7288], ["O", 0.2817, 0.9376, 0.8036], ["O", 0.0423, 0.5056, 0.6499], ["O", 0.4272, 0.2617, 0.8049], ["O", 0.0173, 0.1464, 0.9171], ["O", 0.6634, 0.8454, 0.6485], ["Al", 0.2907, 0.9473, 0.93], ["O", 0.0121, 0.5223, 0.963], ["Ti", 0.1756, 0.16, 0.8847], ["Al", 0.8118, 0.2069, 0.7736], ["Al", 0.7694, 0.326, 0.8202], ["O", 0.8327, 0.6944, 0.7578], ["O", 0.3871, 0.8714, 0.7459], ["Al", 0.0026, 0.3329, 0.67], ["Ti", 0.4978, 0.653, 0.6772], ["O", 0.989, 0.3186, 0.7591], ["O", 0.4487, 0.1219, 0.9227], ["O", 0.7169, 0.9305, 0.8466], ["O", 0.4441, 0.4868, 0.7083], ["O", 0.9903, 0.8403, 0.6973], ["O", 0.0863, 0.6345, 0.7034], ["Al", 0.5307, 0.2731, 0.7729], ["Al", 0.694, 0.0117, 0.668], ["N", 0.2861, 0.1217, 0.857], ["Al", 0.5897, 0.86, 0.8748], ["Al", 0.6107, 0.1476, 0.9433], ["O", 0.8506, 0.8099, 0.9177], ["N", 0.4751, 0.466, 0.8448], ["O", 0.9011, 0.4522, 0.8695], ["N", 0.1267, 0.9493, 0.912]]}, "definitions": "The barrier for holes is the channel's valence edge less the insulator's, and that for electrons is the insulator's conduction edge less the channel's. By our own rule, the glass's valence edge passes over one filled level for every 20 anions, which in oxides usually puts it 0.2 to 0.7 eV under the highest, and with nitrogen can put it further. Its conduction edge passes over up to as many empty levels that are spread over fewer than ten atoms.", "run_times": ["r²SCAN and HSE06 on the channel's crystal (8 atoms): 8 s on 16 vCPUs (Intel Xeon).", "melt, quench and vibrations of the glass with PET-MAD, 6 runs (121 atoms): 2,040 to 2,513 s each on 4 vCPUs (AMD EPYC).", "r²SCAN relaxation of the glass in the DFT code, 6 runs (121 atoms): 172 to 491 s each on 16 vCPUs (AMD EPYC, Intel Xeon).", "levels of the glass in the DFT code, once with HSE06 and twice with dielectric-dependent PBE0, 6 runs (121 atoms): 249 to 931 s each on 16 vCPUs (AMD EPYC, Intel Xeon).", "melt and quench of the insulator on the channel with PET-MAD, 10 runs (290 atoms): 516 to 2,586 s each on 16 vCPUs (AMD EPYC, Intel Xeon).", "r²SCAN relaxation of the stack in the DFT code, 10 runs (386 atoms): 250 to 949 s each on 16 vCPUs (Intel Xeon)."]}